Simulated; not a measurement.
{"material": "Ruddlesden–Popper Sr₂TiO₄, as a (001) film at 0% biaxial strain", "wanted": "its permittivity, soft modes and gap, as a capacitor's dielectric", "series": ["Ruddlesden–Popper Sr₂TiO₄, as a (001) film under biaxial strain: the strain changes", "Ruddlesden–Popper A₂TiO₄, as a (001) film at 0% biaxial strain: A changes", "Ruddlesden–Popper Sr₂MO₄, as a (001) film at 0% biaxial strain: M changes", "Ruddlesden–Popper Srₙ₊₁TiₙO₃ₙ₊₁, as a (001) film at 0% biaxial strain: n changes"], "method": "Plane-wave PAW DFT in VASP 6.6.1 (a patched build, r10), at 0 K and without spin, in a neutral periodic cell, Sr₈Ti₄O₁₆. It has a cutoff of 600 eV, mostly the GW potentials, a correction for Pulay stress, and 8 k-points, moved a quarter of a step off Γ. The learned potential PET-MAD searched for distortions from 33 shaken starts, and PBEsol relaxed its lowest minimum. Each functional relaxed the atoms and the lattice itself, and went on downhill wherever a vibration at Γ was unstable, alone or with a strain, whose stiffness was taken from the learned potential. So only distortions with this cell's period were tried. The film is a bulk cell with no surfaces, which can stretch and shear out of its plane. Its strain is counted from the stress-free cell's lattice in the same functional, made tetragonal at its own volume, and is positive in tension. Force constants are by central differences: along all 81 directions in PBEsol, and along the soft and polar ones (18 in r²SCAN+rVV10 and 18 in the LDA) in the others, with PBEsol's between the rest. Optical permittivities and Born charges are by perturbation theory, which VASP doesn't have for meta-GGAs. So each permittivity that is labelled r²SCAN+rVV10 has that functional's structure and forces, but PBEsol's optical part and Born charges on that structure. For fields of 1 MV/cm, the atoms are relaxed at fixed strain under the field's forces on their zero-field Born charges, with the symmetry that the field leaves. Gaps are on a finer mesh through Γ. A hybrid's is for the r²SCAN+rVV10 structure, as PBEsol's gap there plus the hybrid's change from it on a coarse mesh. The dielectric-dependent hybrid is PBE0 with its share of exact exchange set to 1 over PBEsol's mean optical permittivity there.", "definitions": "Permittivities are relative and at fixed strain, for one domain with classical ions at 0 K, and have no part from moving walls, hopping defects or carriers. a, b and c are the conventional axes of the ideal Ruddlesden–Popper structure, as this cell deforms them. Where it shears them, values along a, b and c are along the three perpendicular directions that lie nearest to them. A mean is a third of the trace. A numerical range is for every force constant being 0.1 eV/Å² stiffer or softer, and a permittivity is given as over a value where a direction that carries a dipole is too flat to resolve. The permittivity between two fields is the change in electric displacement over the change in field, each applied to the relaxed cell. An axis's soft mode is the lowest transverse vibration that gives at least a tenth of the ions' permittivity along it, or else the one that gives most. Where several give about a tenth, a slight change in the forces can change which that is. Even with no strain, a film's plane can split equal vibrations, and so their share. Vibrations within 5 per cm of each other count as one. A negative frequency is an imaginary one. A polar distortion is one that allows a polarisation which the ions on their ideal sites wouldn't, and may be only a dopant's off-centring. Shifts are from the nearest ideal sites, less the anions' mean shift. Their polarisation has no part from the electrons, and includes that of the atoms that move around a dopant or vacancy, which isn't ferroelectricity. Space groups hold within 0.012 Å, and coordinations are Hoppe's effective ones. A cell's framework is the bonds of the cations on Ti's sites, up to 1.3 times each one's mean length. The cell counts as its phase while it keeps most of the ideal framework's bonds, gains few others, and keeps roughly its shape, so it may be tilted, distorted, or rebuilt around a dopant.", "known_errors": ["Against measurements, where the first method is judged by marks that were set beforehand. In these checks alone, a cell with any polar distortion counts as having a 1/ε of 0, since none of the measured crystals is ferroelectric.", "1/ε of titanates and KTaO₃ at room temperature, in r²SCAN+rVV10, PBEsol and the LDA: 5 values are off by a mean 46%, 61% and 32%, or with signs −43%, −61% and −12% (mark 20%). That misses. Scored again afterwards, with each polar cell's own permittivity: 5 values are off by a mean 36%, 42% and 32%, or with signs −33%, −41% and −12%.", "1/ε of rutile, titanates and BaZrO₃ under 50 K, in r²SCAN+rVV10, PBEsol and the LDA: 6 values are off by a mean 32%, 49% and 31%, or with signs −27%, −49% and −2.7% (mark 20%). That misses.", "1/ε between undoped oxides or their axes, in r²SCAN+rVV10, PBEsol and the LDA: 20 changes are off by 23%, 24% and 26% of their mean size (mark 50%); the sign is right in 20, 20 and 20 of 20 (mark 80%). That passes. Scored again afterwards, with each polar cell's own permittivity: 20 changes are off by 24%, 26% and 26% of their mean size; the sign is right in 20, 19 and 20 of 20.", "Whether a crystal, alloy or strained film is ferroelectric when cold, in r²SCAN+rVV10, PBEsol and the LDA: it's right in 17, 15 and 17 of 19 (mark 80%). That passes.", "Anatase's soft mode under strain, with no measurement on strained rutile, in r²SCAN+rVV10, PBEsol and the LDA: 3 changes are off by 113%, 121% and 62% of their mean size (mark 50%); the sign is right in 3, 3 and 3 of 3 (mark 100%). That misses.", "SrTiO₃'s permittivity between ±1 MV/cm at room temperature, from a fit that is probably extrapolated, and which of two directions in rutile a field lowers more, in r²SCAN+rVV10, PBEsol and the LDA: 1 value is off by 39%, 54% and 17%, or with signs 39%, 54% and 17% (mark 30%); the sign is right in 1, 1 and 1 of 1 (mark 100%). That misses.", "Undoped oxides' soft modes at room temperature, in r²SCAN+rVV10, PBEsol and the LDA: 11 values are off by a mean 17%, 27% and 15%, or with signs −14%, −27% and −9% (mark 15%). That misses.", "Lattice constants from rutile to RuO₂, IrO₂ and SnO₂, in r²SCAN+rVV10, PBEsol and the LDA: 6 changes are off by 10%, 17% and 16% of their mean size (mark 20%); the sign is right in 6, 6 and 6 of 6 (mark 100%). That passes.", "Undoped oxides' lattice constants at room temperature, in r²SCAN+rVV10, PBEsol and the LDA: 12 values are off by a mean 0.2%, 0.3% and 1.2%, or with signs −0.2%, −0.3% and −1.2% (mark 0.5%). That passes.", "Undoped oxides' optical permittivity, which for the first method is PBEsol's on its structure, in r²SCAN+rVV10, PBEsol and the LDA: 7 values are off by a mean 15%, 16% and 15%, or with signs 15%, 16% and 15% (mark 10%). That misses.", "Undoped oxides' gaps, mostly optical ones, in HSE06, the dielectric-dependent hybrid, r²SCAN+rVV10, PBEsol and the LDA: 18 values are off by a mean 8%, 6%, 29%, 42% and 40%, or with signs −2.6%, 3.0%, −29%, −42% and −40% (mark 10%); 11 changes are off by 38%, 20%, 38%, 48% and 43% of their mean size (mark 50%); the sign is right in 10, 11, 10, 9 and 10 of 11 (mark 80%). That passes.", "A ferroelectric cell's permittivity is that of one frozen domain. So a dopant or strain that makes it more polar can lower it here, and yet raise it at room temperature, by bringing the Curie point nearer. No such permittivity has a check against measurements.", "A finer k-mesh moved a soft mode's force constant by up to 0.1 eV/Å² in rutile, anatase and SrTiO₃, which is about 3% of a permittivity of 100, and 30% of one of 1,000. Equivalent axes can differ by as much. Four cases were repeated whole on finer meshes, which moved their gaps by under 1%.", "In the first 63 repeats in Quantum ESPRESSO, with other potentials, PBEsol's 1/ε differed by a median 3%. Soft crystals differed more: KTaO₃'s permittivity was about 330 here and 2,500 there, and BaO's 109 and 75.", "The learned potential slightly favours polar forms. Of the first 135 cells that were searched again from another seed, two ended lower, by 1 and 4 meV per formula unit. "], "static_permittivity_normal_to_the_film": {"r²SCAN+rVV10": 18.9, "PBEsol": 19.9, "LDA": 18.5}, "static_permittivity_along_a_b_c": {"r²SCAN+rVV10": [70.2, 70.2, 18.9], "PBEsol": [87.5, 87.5, 19.9], "LDA": [67.3, 67.3, 18.5]}, "mean_static_permittivity": {"r²SCAN+rVV10": 53.1, "PBEsol": 65.0, "LDA": 51.1}, "optical_permittivity_along_a_b_c": {"PBEsol on the r²SCAN+rVV10 structure": [5.14, 5.14, 4.82], "PBEsol": [5.13, 5.13, 4.83], "LDA": [5.14, 5.14, 4.85]}, "normal to the film": {"static_permittivity's_numerical_range": {"r²SCAN+rVV10": [18.7, 19.0], "PBEsol": [19.7, 20.0], "LDA": [18.4, 18.7]}, "permittivity_between_fields_of_±1_MV_per_cm": {"r²SCAN+rVV10": 18.9, "PBEsol": 19.8, "LDA": 18.5}, "polarisation_gained_in_each_field_uC_per_cm2": {"r²SCAN+rVV10": [1.58, 1.58], "PBEsol": [1.67, 1.67], "LDA": [1.55, 1.55]}, "energy_stored_in_each_field_J_per_cm3": {"r²SCAN+rVV10": [0.79, 0.79], "PBEsol": [0.83, 0.83], "LDA": [0.77, 0.77]}}, "soft_mode_along_a_b_c_per_cm": {"r²SCAN+rVV10": [145, 145, 221], "PBEsol": [125, 125, 212], "LDA": [138, 138, 224]}, "its_share_of_the_ions'_permittivity": {"r²SCAN+rVV10": [0.76, 0.76, 0.3], "PBEsol": [0.8, 0.8, 0.32], "LDA": [0.72, 0.72, 0.31]}, "the_cell's_lowest_and_highest_optical_vibration_per_cm": {"PBEsol": [69, 814]}, "gap_eV": {"r²SCAN+rVV10": 2.43, "PBEsol": 2.0, "LDA": 1.99, "HSE06": 3.55, "dielectric-dependent hybrid": 3.82}, "dielectric-dependent_hybrid's_share_of_exact_exchange": 0.199, "space_group": {"r²SCAN+rVV10": "I4/mmm", "PBEsol": "I4/mmm", "LDA": "I4/mmm"}, "a_b_c_A": {"r²SCAN+rVV10": [3.876, 3.876, 12.556], "PBEsol": [3.872, 3.872, 12.498], "LDA": [3.834, 3.834, 12.378]}, "angles_deg": {"r²SCAN+rVV10": [90.0, 90.0, 90.0], "PBEsol": [90.0, 90.0, 90.0], "LDA": [90.0, 90.0, 90.0]}, "volume_per_formula_unit_A3": {"r²SCAN+rVV10": 94.31, "PBEsol": 93.69, "LDA": 90.99}, "mean_polar_shift_of_Ti_along_a_b_c_A": {"r²SCAN+rVV10": [0.0, 0.0, 0.0], "PBEsol": [0.0, 0.0, 0.0], "LDA": [0.0, 0.0, 0.0]}, "mean_angle_at_the_anions_that_join_octahedra_deg": {"r²SCAN+rVV10": 180.0, "PBEsol": 180.0, "LDA": 180.0}, "as_a_film": {"normal_along_a_b_c": [0.0, 0.0, 1.0], "mean_stress_in_the_plane_GPa": {"r²SCAN+rVV10": 0.0, "PBEsol": 0.0, "LDA": 0.0}, "energy_over_the_stress-free_cell_meV_per_formula_unit": {"r²SCAN+rVV10": 0.0, "PBEsol": 0.0, "LDA": 0.0}}, "what_explains_them_in_r²SCAN+rVV10": {"by_element": {"Sr": {"mean_bond_A": 2.661, "shortest_bond_A": 2.466, "coordination": 8.7, "largest_shift_A": 0.04, "mean_PBEsol_born_charge_along_a_b_c_e": [2.38, 2.38, 2.71]}, "Ti": {"mean_bond_A": 1.952, "shortest_bond_A": 1.938, "coordination": 6.0, "largest_shift_A": 0.0, "mean_PBEsol_born_charge_along_a_b_c_e": [7.02, 7.02, 5.15]}, "O": {"largest_shift_A": 0.04, "mean_PBEsol_born_charge_along_a_b_c_e": [-2.95, -2.95, -2.64]}}, "framework's_bonds": {"ideal": 24, "lost": 0, "new": 0}, "valence_edge": {"over_the_mean_potential_at_the_oxygen_cores_eV": 121.83, "elements'_shares": {"O": 0.97}}, "conduction_edge": {"over_the_mean_potential_at_the_oxygen_cores_eV": 124.27, "elements'_shares": {"Ti": 0.95}}}, "changes": {"from": "Ruddlesden–Popper Sr₂TiO₄, stress-free", "1000 over the mean static permittivity": {"r²SCAN+rVV10": 0.0, "PBEsol": 0.0, "LDA": 0.1, "methods_agree_on_the_sign": "too close to tell"}, "the gap, in eV": {"r²SCAN+rVV10": 0.0, "PBEsol": 0.0, "LDA": 0.0, "HSE06": 0.0, "dielectric-dependent hybrid": 0.0, "methods_agree_on_the_sign": "too close to tell"}}, "r²SCAN+rVV10_structure": {"cell_A": [[3.876, 3.876, 0.0], [3.876, -3.876, 0.0], [0.0, 0.0, -12.556]], "fractional_positions": {"Sr": "0.0000 0.5000 0.1454; 0.0000 0.5000 0.8546; 0.5000 0.0000 0.1454; 0.5000 0.0000 0.8546; 0.0000 0.0000 0.6454; 0.0000 0.0000 0.3546; 0.5000 0.5000 0.6454; 0.5000 0.5000 0.3546", "Ti": "0.0000 0.5000 0.5000; 0.5000 0.0000 0.5000; 0.0000 0.0000 0.0000; 0.5000 0.5000 0.0000", "O": "0.0000 0.5000 0.6581; 0.0000 0.5000 0.3419; 0.2500 0.2500 0.5000; 0.0000 0.0000 0.1581; 0.0000 0.0000 0.8419; 0.5000 0.0000 0.6581; 0.5000 0.0000 0.3419; 0.2500 0.2500 0.0000; 0.2500 0.7500 0.5000; 0.2500 0.7500 0.0000; 0.7500 0.2500 0.5000; 0.7500 0.7500 0.5000; 0.5000 0.5000 0.1581; 0.5000 0.5000 0.8419; 0.7500 0.7500 0.0000; 0.7500 0.2500 0.0000"}}, "run_times": ["a search with the learned potential PET-MAD, 2 runs (28 atoms): 77 to 103 s each on 16 vCPUs (AMD EPYC).", "PBEsol relaxation in VASP, 4 runs (28 atoms): 155 to 298 s each on 16 vCPUs (AMD EPYC, Intel Xeon).", "PBEsol forces on displaced atoms in VASP, 2 runs (28 atoms): 670 to 1,040 s each on 16 vCPUs (AMD EPYC, Intel Xeon).", "r²SCAN+rVV10 relaxation in VASP, 2 runs (28 atoms): 786 to 1,031 s each on 16 vCPUs (AMD EPYC).", "PBEsol permittivity and Born charges by perturbation theory in VASP, 3 runs (28 atoms): 958 to 2,851 s each on 16 vCPUs (AMD EPYC).", "r²SCAN+rVV10 forces on displaced atoms in VASP, 4 runs (28 atoms): 604 to 951 s each on 16 vCPUs (AMD EPYC, Intel Xeon).", "r²SCAN+rVV10 relaxation under constant forces in VASP (28 atoms): 2,707 s on 16 vCPUs (AMD EPYC).", "r²SCAN+rVV10 levels on a fine mesh in VASP (28 atoms): 540 s on 16 vCPUs (AMD EPYC).", "PBEsol relaxation under constant forces in VASP (28 atoms): 195 s on 16 vCPUs (AMD EPYC).", "PBEsol levels on a fine mesh in VASP, 3 runs (28 atoms): 264 to 349 s each on 16 vCPUs (AMD EPYC).", "LDA relaxation in VASP, 2 runs (28 atoms): 300 to 342 s each on 16 vCPUs (AMD EPYC, Intel Xeon).", "LDA forces on displaced atoms in VASP, 2 runs (28 atoms): 329 to 391 s each on 16 vCPUs (AMD EPYC, Intel Xeon).", "LDA permittivity and Born charges by perturbation theory in VASP (28 atoms): 825 s on 16 vCPUs (Intel Xeon).", "LDA relaxation under constant forces in VASP (28 atoms): 119 s on 16 vCPUs (Intel Xeon).", "LDA levels on a fine mesh in VASP (28 atoms): 189 s on 16 vCPUs (Intel Xeon).", "HSE06 single point in VASP, 2 runs (28 atoms): 678 to 938 s each on 32 vCPUs (AMD EPYC, Intel Xeon).", "dielectric-dependent hybrid single point in VASP (28 atoms): 1,213 s on 32 vCPUs (Intel Xeon)."]}